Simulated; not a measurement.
{"formula": "Ba2CuGe2O7", "space_group": "P-42_1m", "property": "infrared spectrum", "method": {"name": "r²SCAN, from the harmonic vibrations at Γ and the Born charges, with those charges from Berry phases, and with the electronic permittivity in HSE06", "program": "dft", "known_error": "In our tests of r²SCAN on 200 measured infrared and Raman lines of 41 crystals, half of the frequencies were within 1.6% and nine in ten within 7%, soft ones worst, but no intensity was compared with a measurement; none of those tests was on a magnet."}, "notes": ["In our tests HSE06's electronic permittivity was 5% below the measured one in MnO, and 7 to 25% below PBEsol+U's in four oxides.", "By symmetry, the optical modes are 10A1 + 7B1, seen in Raman spectra alone; 10B2 + 18E, seen in both Raman and infrared spectra; and 6A2, seen in neither.", "Only a few kinds of bond are examined in naming a mode's motion, so it may also stretch others.", "The lines are at their harmonic, transverse frequencies. Stability away from Γ wasn't calculated. Intensities are areas, averaged over directions and for a mole of the formula as it's written. A relative one has the largest as 100, and is null where symmetry forbids the line. Brackets give the direction of the field that is absorbed. Only the main shares of the kinetic energy are given.", "The remaining notes are on the crystal's structure and ground state.", "r²SCAN can choose the wrong magnetic order, or give one to a crystal that really has none."], "caution": "Some of these results are doubtful; see the notes after them.", "structure": {"cell": {"a": 8.513, "c": 5.418}, "sites": [["Ba", "4e", 0.1664, 0.6664, 0.4922], ["Cu", "2a", 0, 0, 0], ["Ge", "4e", 0.3615, 0.8615, 0.0226], ["O", "2c", 0, 0.5, 0.8497], ["O", "4e", 0.3667, 0.8667, 0.7045], ["O", "8f", 0.0816, 0.1856, 0.8355]], "relaxed_in": "r²SCAN", "starting_structure": "a calculated one from the Materials Project"}, "values": {"infrared_active_lines": 28, "strongest_line_cm-1": 307, "its_intensity_km_per_mol": 1560, "total_intensity_km_per_mol": 6917, "highest_polar_longitudinal_frequency_cm-1": 832, "lines": [{"frequency_cm-1": 51, "symmetry": "B1", "relative_intensity": null, "raman_active": true, "kinetic_energy": "Ba 91%"}, {"frequency_cm-1": 52, "symmetry": "E (⊥ c)", "relative_intensity": 0, "raman_active": true, "kinetic_energy": "Ba 46%, O 38%"}, {"frequency_cm-1": 80, "symmetry": "A2", "relative_intensity": null, "raman_active": false, "kinetic_energy": "Ba 73%, O 25%"}, {"frequency_cm-1": 81, "symmetry": "E (⊥ c)", "relative_intensity": 6, "raman_active": true, "kinetic_energy": "Ba 64%, Ge 17%"}, {"frequency_cm-1": 88, "symmetry": "B1", "relative_intensity": null, "raman_active": true, "kinetic_energy": "Cu 86%"}, {"frequency_cm-1": 90, "symmetry": "A1", "relative_intensity": null, "raman_active": true, "kinetic_energy": "Ba 99%"}, {"frequency_cm-1": 99, "symmetry": "B2 (∥ c)", "relative_intensity": 0, "raman_active": true, "kinetic_energy": "Cu 80%"}, {"frequency_cm-1": 100, "symmetry": "E (⊥ c)", "relative_intensity": 2, "raman_active": true, "kinetic_energy": "Ba 58%, O 21%"}, {"frequency_cm-1": 101, "symmetry": "A1", "relative_intensity": null, "raman_active": true, "kinetic_energy": "Ba 83%"}, {"frequency_cm-1": 107, "symmetry": "A2", "relative_intensity": null, "raman_active": false, "kinetic_energy": "O 48%, Ge 28%, Ba 23%", "motion": "turns Ge₂O₇ groups"}, {"frequency_cm-1": 117, "symmetry": "E (⊥ c)", "relative_intensity": 0, "raman_active": true, "kinetic_energy": "Ge 39%, Ba 35%"}, {"frequency_cm-1": 126, "symmetry": "B1", "relative_intensity": null, "raman_active": true, "kinetic_energy": "O 55%, Ge 42%", "motion": "turns Ge₂O₇ groups"}, {"frequency_cm-1": 136, "symmetry": "A1", "relative_intensity": null, "raman_active": true, "kinetic_energy": "Ge 57%, O 38%", "motion": "shifts Ge₂O₇ groups"}, {"frequency_cm-1": 137, "symmetry": "E (⊥ c)", "relative_intensity": 0, "raman_active": true, "kinetic_energy": "O 53%, Ba 26%, Ge 17%"}, {"frequency_cm-1": 138, "symmetry": "B2 (∥ c)", "relative_intensity": 19, "raman_active": true, "kinetic_energy": "Ba 48%, O 26%, Ge 25%"}, {"frequency_cm-1": 147, "symmetry": "E (⊥ c)", "relative_intensity": 2, "raman_active": true, "kinetic_energy": "Ge 50%, O 35%", "motion": "turns Ge₂O₇ groups"}, {"frequency_cm-1": 150, "symmetry": "B2 (∥ c)", "relative_intensity": 1, "raman_active": true, "kinetic_energy": "Ba 89%"}, {"frequency_cm-1": 186, "symmetry": "E (⊥ c)", "relative_intensity": 7, "raman_active": true, "kinetic_energy": "O 46%, Cu 34%, Ge 15%"}, {"frequency_cm-1": 186, "symmetry": "A2", "relative_intensity": null, "raman_active": false, "kinetic_energy": "O 85%", "motion": "bends Ge₂O₇ groups"}, {"frequency_cm-1": 198, "symmetry": "A1", "relative_intensity": null, "raman_active": true, "kinetic_energy": "O 60%, Ge 31%", "motion": "bends Ge₂O₇ groups"}, {"frequency_cm-1": 215, "symmetry": "E (⊥ c)", "relative_intensity": 7, "raman_active": true, "kinetic_energy": "Cu 59%, O 32%"}, {"frequency_cm-1": 220, "symmetry": "A1", "relative_intensity": null, "raman_active": true, "kinetic_energy": "O 87%", "motion": "bends Ge₂O₇ groups"}, {"frequency_cm-1": 225, "symmetry": "B2 (∥ c)", "relative_intensity": 0, "raman_active": true, "kinetic_energy": "Ge 56%, O 43%", "motion": "bends Ge₂O₇ groups"}, {"frequency_cm-1": 230, "symmetry": "B1", "relative_intensity": null, "raman_active": true, "kinetic_energy": "O 99%", "motion": "bends Ge₂O₇ groups"}, {"frequency_cm-1": 253, "symmetry": "E (⊥ c)", "relative_intensity": 3, "raman_active": true, "kinetic_energy": "O 88%", "motion": "bends Ge₂O₇ groups"}, {"frequency_cm-1": 268, "symmetry": "E (⊥ c)", "relative_intensity": 11, "raman_active": true, "kinetic_energy": "O 73%, Cu 23%", "motion": "bends Ge₂O₇ groups"}, {"frequency_cm-1": 276, "symmetry": "B2 (∥ c)", "relative_intensity": 0, "raman_active": true, "kinetic_energy": "O 90%", "motion": "bends Ge₂O₇ groups"}, {"frequency_cm-1": 302, "symmetry": "A2", "relative_intensity": null, "raman_active": false, "kinetic_energy": "O 59%, Ge 40%", "motion": "bends Ge₂O₇ groups"}, {"frequency_cm-1": 303, "symmetry": "B1", "relative_intensity": null, "raman_active": true, "kinetic_energy": "O 59%, Ge 39%", "motion": "bends Ge₂O₇ groups"}, {"frequency_cm-1": 307, "symmetry": "E (⊥ c)", "relative_intensity": 100, "raman_active": true, "kinetic_energy": "O 79%, Ge 20%", "motion": "bends Ge₂O₇ groups"}, {"frequency_cm-1": 314, "symmetry": "B1", "relative_intensity": null, "raman_active": true, "kinetic_energy": "O 94%", "motion": "bends Ge₂O₇ groups"}, {"frequency_cm-1": 361, "symmetry": "E (⊥ c)", "relative_intensity": 20, "raman_active": true, "kinetic_energy": "O 88%", "motion": "stretches Cu–O"}, {"frequency_cm-1": 362, "symmetry": "A1", "relative_intensity": null, "raman_active": true, "kinetic_energy": "O 69%, Ge 30%", "motion": "bends Ge₂O₇ groups"}, {"frequency_cm-1": 382, "symmetry": "B2 (∥ c)", "relative_intensity": 14, "raman_active": true, "kinetic_energy": "O 90%", "motion": "bends Ge₂O₇ groups"}, {"frequency_cm-1": 390, "symmetry": "E (⊥ c)", "relative_intensity": 0, "raman_active": true, "kinetic_energy": "O 75%, Ge 17%", "motion": "bends Ge₂O₇ groups"}, {"frequency_cm-1": 393, "symmetry": "A2", "relative_intensity": null, "raman_active": false, "kinetic_energy": "O 98%", "motion": "bends Ge₂O₇ groups"}, {"frequency_cm-1": 425, "symmetry": "A1", "relative_intensity": null, "raman_active": true, "kinetic_energy": "O 81%, Ge 19%", "motion": "bends Ge₂O₇ groups"}, {"frequency_cm-1": 437, "symmetry": "B2 (∥ c)", "relative_intensity": 7, "raman_active": true, "kinetic_energy": "O 77%, Ge 22%", "motion": "bends Ge₂O₇ groups"}, {"frequency_cm-1": 444, "symmetry": "E (⊥ c)", "relative_intensity": 0, "raman_active": true, "kinetic_energy": "O 77%", "motion": "bends Ge₂O₇ groups"}, {"frequency_cm-1": 480, "symmetry": "B2 (∥ c)", "relative_intensity": 21, "raman_active": true, "kinetic_energy": "O 73%, Ge 27%", "motion": "stretches Ge–O symmetrically"}, {"frequency_cm-1": 487, "symmetry": "A1", "relative_intensity": null, "raman_active": true, "kinetic_energy": "O 77%, Ge 23%", "motion": "stretches Ge–O symmetrically"}, {"frequency_cm-1": 695, "symmetry": "E (⊥ c)", "relative_intensity": 81, "raman_active": true, "kinetic_energy": "O 90%", "motion": "stretches Ge–O"}, {"frequency_cm-1": 697, "symmetry": "E (⊥ c)", "relative_intensity": 77, "raman_active": true, "kinetic_energy": "O 81%, Ge 19%", "motion": "stretches Ge–O antisymmetrically"}, {"frequency_cm-1": 731, "symmetry": "B1", "relative_intensity": null, "raman_active": true, "kinetic_energy": "O 85%", "motion": "stretches Ge–O antisymmetrically"}, {"frequency_cm-1": 760, "symmetry": "E (⊥ c)", "relative_intensity": 2, "raman_active": true, "kinetic_energy": "O 82%, Ge 18%", "motion": "stretches Ge–O antisymmetrically"}, {"frequency_cm-1": 763, "symmetry": "B2 (∥ c)", "relative_intensity": 47, "raman_active": true, "kinetic_energy": "O 85%", "motion": "stretches Ge–O"}, {"frequency_cm-1": 771, "symmetry": "A1", "relative_intensity": null, "raman_active": true, "kinetic_energy": "O 91%", "motion": "stretches Ge–O"}, {"frequency_cm-1": 777, "symmetry": "B2 (∥ c)", "relative_intensity": 6, "raman_active": true, "kinetic_energy": "O 90%", "motion": "stretches Ge–O"}, {"frequency_cm-1": 793, "symmetry": "A2", "relative_intensity": null, "raman_active": false, "kinetic_energy": "O 85%, Ge 15%", "motion": "stretches Ge–O antisymmetrically"}, {"frequency_cm-1": 795, "symmetry": "A1", "relative_intensity": null, "raman_active": true, "kinetic_energy": "O 87%", "motion": "stretches Ge–O"}, {"frequency_cm-1": 821, "symmetry": "E (⊥ c)", "relative_intensity": 9, "raman_active": true, "kinetic_energy": "O 96%", "motion": "stretches Ge–O antisymmetrically"}]}, "ground_state": {"method": "r²SCAN", "program": "dft", "energy_above_hull_meV_per_atom": 29, "magnetic_order": "antiferromagnetic"}, "notes_on_the_results": {"notes": ["The second strongest line, at 695 cm⁻¹, is 81% as strong as the strongest, so a small error could make them change places.", "The Born charges, as means over directions and each element's atoms, are 2.66 for Ba, 2.20 for Cu, 3.20 for Ge and −1.99 for O. A line's dipole needn't follow from the mean Born charges, since their principal values run from 1.20 to 2.70 for Cu and from −3.24 to −1.38 for O.", "The remaining notes are on the crystal's structure and ground state.", "In rougher runs, whose k-points may differ, another magnetic order has nearly the lowest one's energy, and a gap in r²SCAN that is about 0.3 eV narrower.", "Without a U, the gap in r²SCAN of a compound with moments on an open d shell can be several times too narrow."]}, "run_times": {"this_property": ["r²SCAN finite-difference Γ-point phonons with their ground state (24 atoms, 54 k-points, spin-polarised): 32 min on 16 vCPUs (AMD EPYC).", "r²SCAN single point with Berry-phase polarisation, 24 runs (24 atoms, 175 k-points, spin-polarised): 2.4 to 7.1 min each on 16 vCPUs (AMD EPYC), summing to 2.2 h.", "HSE06 single point (24 atoms, 24 k-points, spin-polarised): 87 s on 16 vCPUs (AMD EPYC).", "HSE06 DFPT permittivity and Born charges with their ground state (24 atoms, 24 k-points, spin-polarised): 27 min on 32 vCPUs (AMD EPYC).", "Together these used 58 vCPU-hours."]}}